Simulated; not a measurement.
{"formula": "Cd3BeTe4", "space_group": "I-42m", "property": "Seebeck coefficient against doping and temperature", "of": {"carriers": "electrons"}, "method": {"name": "Boltzmann equation at a constant relaxation time, on HSE06's bands with spin–orbit coupling, as our own script fitted them to its levels and r²SCAN's", "program": "The DFT code and BoltzTraP2 26.3.1"}, "notes": ["BoltzTraP2 interpolated the bands from 111 k-points that symmetry leaves distinct, and misses further points near the edges by about 1 meV.", "Each mass is that of one parabolic band with as many electrons and the same conductivity or Seebeck coefficient.", "The values without an axis are for grains of all orientations side by side.", "While one sign of carrier conducts, the coefficient depends on how the relaxation time changes with energy, and not on its length. The second set of values has scattering in proportion to the density of states, which in doped crystals missed measurements by more, nearly always falling short, and sometimes had the wrong sign.", "Doping only moves the Fermi level in the static crystal's bands, which is crude at 10²¹ per cm³. Phonon drag and polarons are left out, and whether the crystal can be so doped or so heated isn't calculated.", "The remaining notes are on the crystal's structure and ground state.", "The gap in r²SCAN+rVV10 is typically 20 to 30% too narrow, by our tests.", "With spin–orbit coupling a gap in r²SCAN+rVV10 is usually too narrow, so it needn't be nearer the real one than the gap without."], "caution": "Some of these results are doubtful; see the notes after them.", "values": {"net_doping_per_cm3": [1e+18, 1e+19, 1e+20, 1e+21], "seebeck_coefficient_microvolt_per_K": {"300 K": [-236, -83, -24, null], "600 K": [-326, -148, -57, null], "900 K": [-386, -201, -96, null]}, "seebeck_coefficient_with_scattering_by_density_of_states_microvolt_per_K": {"300 K": [-186, -48, 3, null], "600 K": [-269, -97, 7, null], "900 K": [-320, -136, -1, null]}, "seebeck_coefficient_by_axis_microvolt_per_K": {"a": {"300 K": [-236, -83, -25, null], "600 K": [-326, -148, -61, null], "900 K": [-387, -202, -104, null]}, "c": {"300 K": [-235, -83, -22, null], "600 K": [-325, -147, -46, null], "900 K": [-382, -197, -76, null]}}, "conductivity_over_relaxation_time_1e18_per_ohm_m_s": {"300 K": [0.2, 1.9, 12, null], "600 K": [0.19, 1.8, 12, null], "900 K": [0.17, 1.6, 11, null]}, "conductivity_over_relaxation_time_by_axis_1e18_per_ohm_m_s": {"a": {"300 K": [0.21, 1.9, 13, null], "600 K": [0.19, 1.8, 13, null], "900 K": [0.18, 1.7, 12, null]}, "c": {"300 K": [0.19, 1.7, 11, null], "600 K": [0.17, 1.6, 11, null], "900 K": [0.16, 1.5, 9.7, null]}}, "undoped_seebeck_coefficient_microvolt_per_K": {"900 K": -604}, "undoped_seebeck_coefficient_with_scattering_by_density_of_states_microvolt_per_K": {"900 K": -992}, "undoped_seebeck_coefficient_by_axis_microvolt_per_K": {"a": {"900 K": -628}, "c": {"900 K": -555}}, "undoped_conductivity_over_relaxation_time_1e18_per_ohm_m_s": {"900 K": 5.2e-05}, "undoped_conductivity_over_relaxation_time_by_axis_1e18_per_ohm_m_s": {"a": {"900 K": 5.3e-05}, "c": {"900 K": 4.9e-05}}, "undoped_carriers_of_each_sign_per_cm3": {"900 K": 240000000000000.0}, "fermi_level_above_the_conduction_band_bottom_eV": {"300 K": [0.0, 0.12, 0.45, null], "600 K": [-0.06, 0.09, 0.43, null], "900 K": [-0.15, 0.06, 0.4, null]}, "conductivity_mass_in_electron_masses": {"300 K": [0.14, 0.15, 0.23, null], "600 K": [0.15, 0.16, 0.24, null], "900 K": [0.17, 0.17, 0.25, null]}, "seebeck_mass_in_electron_masses": {"300 K": [0.13, 0.13, 0.17, null], "600 K": [0.13, 0.14, 0.21, null], "900 K": [0.14, 0.15, 0.25, null]}, "highest_power_factor_over_relaxation_time_1e10_W_per_m_K2_s": {"300 K": 1.4, "600 K": 5.2, "900 K": 16}, "doping_at_that_power_factor_per_cm3": {"300 K": 4e+18, "600 K": 1e+20, "900 K": 2e+20}, "seebeck_coefficient_at_that_power_factor_microvolt_per_K": {"300 K": -135, "600 K": -59, "900 K": -96}, "with_a_coefficient_of_at_least_100_microvolt_per_K": {"highest_power_factor_over_relaxation_time_1e10_W_per_m_K2_s": {"600 K": 3.8, "900 K": 8.9}, "doping_at_that_power_factor_per_cm3": {"600 K": 1e+19, "900 K": 7e+19}, "seebeck_coefficient_at_that_power_factor_microvolt_per_K": {"600 K": -138, "900 K": -100}}, "gap_of_these_bands_eV": 1.78}, "structure": {"cell": {"a": 6.305, "c": 12.496}, "sites": [["Cd", "2a", 0, 0, 0], ["Cd", "4d", 0, 0.5, 0.25], ["Be", "2b", 0, 0, 0.5], ["Te", "8i", 0.2248, 0.2248, 0.3857]], "relaxed_in": "r²SCAN+rVV10", "starting_structure": "a calculated one from the Alexandria database"}, "ground_state": {"method": "r²SCAN+rVV10", "program": "dft", "energy_above_hull_meV_per_atom": 15, "magnetic_order": "none"}, "notes_on_the_results": {"notes": ["The bands are r²SCAN's, corrected by a fit to HSE06's own levels at 35 k-points. Near the edges the fit misses a point that is left out of it by about 1 meV, on average.", "The bands have a gap of 1.78 eV, against a gap of 1.45 eV in r²SCAN with spin–orbit coupling.", "Within 0.3 eV of their bottom, the conduction bands have minima at Γ (one valley).", "The undoped values hang on the gap, and the coefficient above all on the assumption that electrons and holes have the same relaxation time. At 900 K they hold only for a perfect crystal, since a real one's defects can outnumber so few carriers. At 900 K the coefficient can be tens of μV/K off, since the sums count no state over 18 kT from the Fermi level. At 300 and 600 K the gap is too wide for the sums to give them.", "A null Seebeck coefficient at one doping is where the Fermi level would lie over 0.5 eV beyond the gap, which wasn't calculated.", "The highest power factor is sought among the dopings of 10¹⁷ to 10²¹ per cm³ that give the coefficient the carriers' own sign, and leave the Fermi level within 0.5 eV of the gap. At 600 and 900 K it is still rising at one of those limits. At 600 and 900 K its coefficient is under 100 μV/K in size, so the carriers' own conduction of heat would leave a poor thermoelectric."], "on_the_method": {"known_error": "In our only tests with gaps over 1 eV in r²SCAN, on three oxides and TiCoSb, whose gaps reach 2.2 eV, it fell short of all 14 measured coefficients, typically by a third."}}, "run_times": {"this_property": ["r²SCAN single point, 2 runs (8 atoms): 8 s (36 k-points) and 11 s (147 k-points) on 4 vCPUs (AMD EPYC).", "r²SCAN single point with band energies, 2 runs (8 atoms, 36 k-points): 7 s (bands at 3 k-points) and 16 s (bands at 39 k-points) on 4 vCPUs (AMD EPYC).", "r²SCAN+SOC single point with band energies, 4 runs (8 atoms, 36 k-points): from 16 s (bands at 17 k-points) to 61 s (bands at 20 k-points) on 16 vCPUs (AMD EPYC), summing to 2.3 min.", "r²SCAN+SOC single point with band energies (8 atoms, 36 k-points, bands at 5 k-points): 26 s on 4 vCPUs (AMD EPYC).", "Gaussian-process model of a hybrid's correction to the bands, 3 runs: 1 s each on 4 vCPUs (AMD EPYC), summing to 3 s.", "HSE06+SOC single point with band energies, 2 runs (8 atoms, 16 k-points, light settings): 3.0 min (bands at 12 k-points) and 4.8 min (bands at 18 k-points) on 16 vCPUs (AMD EPYC).", "BoltzTraP2, band interpolation and Boltzmann transport (8 atoms, 12 bands, 111 irreducible k-points): 7 s on 4 vCPUs (AMD EPYC).", "BoltzTraP2, band interpolation and search for valleys (8 atoms, 12 bands, 111 irreducible k-points): 7 s on 4 vCPUs (AMD EPYC).", "Together these used 2.8 vCPU-hours."]}}